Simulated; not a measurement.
{"film": "amorphous In–Ga–Zn oxide (In:Ga:Zn = 1:1:2)", "defect": "an oxygen vacancy", "method": "Plane-wave PAW DFT in VASP 6.6.1, with the potentials In_d, Ga_d_GW, Zn, O and H, at 450 eV, in a periodic amorphous cell of about 72 metal atoms, made self-consistent at the one k-point (¼, ¼, ¼). Each run begins with a rough one in PBEsol, which in a charged cell gives a BRMIX warning, as it starts from neutral atoms. Every run is a single point at a structure that r²SCAN relaxed in our DFT code, in a cell that a learned potential had quenched. A defect's structure is a minimum from a search about one site. It needn't be the lowest there, nor its charge the stable one. The cell has one defect for about 100 O, and a uniform background cancels any charge. Its O are matched to the perfect film's by the least movement, which also names any vacant site, and a distance from the defect is from the nearest of that site and its H. r²SCAN and LAK are meta-GGAs, and HSE06 is a screened hybrid. A shift is a core electron's binding energy, as XPS sees it, less its element's mean in the perfect cell. An initial-state shift has no hole, and is that of the depth of r²SCAN's 1s level, for the metals too. A shift with the hole comes from the cost in total energy of taking an electron from one atom's O 1s, In 3d, Ga 2p or Zn 2p shell and out of the cell, while the valence electrons relax, without spin, and the atoms and the other core electrons are held. That cost less the 1s level's depth is set against its mean over eight O, or two atoms of that metal, drawn at random from the perfect cell, and the difference is added to the initial-state shift. A defect's cell is aligned with the perfect one on the levels of the half of the atoms that lie furthest from the defect. The atoms described are any hydroxyl's O, the nearest metal to any H on metal and, where electrons are trapped, the nearby metal or pair of metals whose spheres gain most s electrons in r²SCAN. Beside an H, those must also match the metals that hold the electrons in our DFT code. If that leaves no O or no metal, the most changed one is added, which is that within 4 Å whose 1s level the defect moves most, up or down. In, Ga and Zn count as bonded to O within 2.65, 2.35 and 2.5 Å, and to H within 2.45, 2.2 and 2.25, and H to O within 1.3.", "film's_making": "The film is modelled by 8 cubic, periodic and stoichiometric cells of 162 atoms, with no surface and no hydrogen of their own. A learned potential cooled each from a melt, at 30 K/ps from 1,900 to 700 K, at no pressure. Most compositions were cooled more slowly, but those like this one then tend to crystallise. r²SCAN relaxed the cells to zero pressure, though a cube keeps a shear stress of about 1 GPa, and aged them: it put a vacancy (neutral, and +2) or a proton at each O, or a hydride beside each metal atom, relaxed, undid that and relaxed again, and kept any form that was over 0.04 eV lower with no O–O or metal–metal bond. A wider search can still find lower ones. A sputtered or ALD film isn't made so, and its structure may differ.", "known_errors": "An initial-state shift can have the wrong sign beside a defect: in our first 450 or so defects, r²SCAN's hole added 0.4 to 1.0 eV at a hydroxyl, and took 0.3 to 1.0 eV from a metal with trapped electrons, 0.2 ± 0.1 from a hydride's metal and 0.1 ± 0.2 from an O beside a vacancy. Beside a charged defect that was alone, with no free carriers, the shifts would be roughly 0.2 eV higher for each positive charge and lower for each negative one, which can be 100% of them, and that isn't added. The few drawn atoms leave the zero of the shifts with a hole unsure by about 0.04 eV, or 8% of a shift of 0.5 eV. In five defects' cells, a cutoff of 600 eV or four k-points moved r²SCAN's shifts by at most 0.01 eV, or 2% of their mean size. Between gases, such shifts were within about 5% of those of PySCF with all electrons, though each metal had only two or three gases. No larger cell was tried, and no second code has repeated a film.", "lab_check": "Against hydroxyls' measured O 1s shifts in eight crystalline hydroxides and oxyhydroxides, r²SCAN's were 14% (0.16 eV) off on average, mostly too small, which passes our bar of 25%. LAK's and HSE06's were 12% off. In amorphous InGaZnO₄, ZnGa₂O₄ and ZnAl₂O₄, seven separations of O 1s from a metal's line, less the same in that metal's own oxide, were 92% (0.23 eV) off in r²SCAN, which misses that bar, though the sources themselves scatter by 0.1 to 0.3 eV. The shifts of metal–metal bonds in GaSe and InSe had the right sign and were 33% too small, but are too few for a test. No shift at a vacancy or a hydride was checked.", "series": "XPS shifts: oxygen vacancies in amorphous In–Ga–Zn oxide (In:Ga:Zn = 1:1:2)", "cell": {"name": "cell 4, site 107", "atoms_with_no_defect": "In18 Ga18 Zn36 O90", "side_Å": 12.73, "film's_density_g/cm³": 5.67}, "charge": "+2", "metals_about_the_vacant_site_in_the_perfect_film": "In2Zn2", "atoms_within_4_Å_of_the_defect_or_described_below,_by_their_numbers_in_this_cell,_xyz_in_Å": "the vacant site: 0.00 0.00 0.00; In 13: -0.79 0.20 -1.82; O 143: 0.10 -1.54 -1.30; O 111: -0.68 2.00 0.42; Zn 43: 1.14 1.91 0.92; O 73: 2.38 0.50 0.12; In 16: 1.99 -1.50 -0.44; O 131: 1.07 -2.70 1.09; Zn 62: -1.36 1.72 2.30; O 93: -2.93 -0.42 -1.23; O 95: 0.72 1.53 -2.77; Zn 64: -3.10 -0.64 0.78; O 88: -2.28 -2.33 1.00; Ga 23: -0.69 -3.06 1.47; O 105: -0.38 0.51 3.42; O 114: -1.99 1.90 -2.20; O 92: -3.10 0.92 1.86; O 86: 2.16 1.62 2.57; O 147: 2.84 -0.86 -2.38; In 11: -1.61 3.44 -0.89; Zn 38: 3.47 0.42 1.77; O 142: 2.27 3.20 -0.32", "about_this_form": ["The film doesn't go back once this defect is undone, so its changes include a lasting rearrangement."], "atoms": [{"line": "O 1s of atom 142", "is": "the most changed O within 4 Å", "neighbours_(and_how_many_O_each_metal_has)": "Ga at 1.87 Å (4 O), Zn at 1.96 Å (4 O), Zn at 1.99 Å (4 O), Zn at 2.12 Å (4 O)", "from_the_defect_Å": 3.94, "in_the_perfect_film": "Ga at 1.80 Å (4 O), Zn at 1.91 Å (4 O), Zn at 1.95 Å (4 O)", "moved_from_there_Å": 0.46, "initial-state_shift_in_r²SCAN_eV": 0.88, "of_which_the_change_from_the_perfect_film_eV": 0.95, "shift_with_the_hole_eV": {"r²SCAN": 0.83, "LAK": 0.83, "HSE06": 0.87}}, {"line": "In 3d of atom 13", "is": "the most changed metal within 4 Å", "neighbours": "O at 2.03, 2.11, 2.18, 2.22 and 2.31 Å; nearest metal In at 3.00 Å", "from_the_defect_Å": 2.0, "in_the_perfect_film": "O at 2.11, 2.16, 2.18, 2.22, 2.22 and 2.27 Å; nearest metal In at 2.96 Å", "moved_from_there_Å": 0.28, "initial-state_shift_in_r²SCAN_eV": 0.49, "of_which_the_change_from_the_perfect_film_eV": 0.57, "shift_with_the_hole_eV": {"r²SCAN": 0.39, "LAK": 0.4, "HSE06": 0.46}}], "other_atoms_within_4_Å": {"columns": "the atom (and its neighbours), its distance from the defect in Å, its initial-state shift in r²SCAN, and the change in that from the perfect film, in eV", "rows": ["O 143 (In3, was In3Zn) 2.02 0.30 0.06", "O 111 (InZn2) 2.15 0.38 0.59", "Zn 43 (4 O) 2.41 0.55 0.54", "O 73 (InGaZn2) 2.43 0.36 0.29", "In 16 (6 O) 2.53 -0.16 -0.18", "O 131 (InGaZn) 3.10 -0.06 0.16", "Zn 62 (4 O) 3.18 -0.24 -0.16", "O 93 (InGaZn2) 3.21 0.85 0.47", "O 95 (In2Zn2) 3.24 0.13 0.23", "Zn 64 (4 O) 3.26 0.05 -0.14", "O 88 (InGaZn) 3.41 -0.20 0.18", "Ga 23 (4 O) 3.46 0.01 0.37", "O 105 (InGaZn) 3.48 0.23 -0.13", "O 114 (In3Zn) 3.52 0.55 0.43", "O 92 (InGaZn2, was In2Zn2) 3.72 -0.24 -0.28", "O 86 (GaZn3) 3.73 0.15 0.32", "O 147 (InGaZn2) 3.81 0.03 0.12", "In 11 (5 O) 3.90 0.41 0.53", "Zn 38 (4 O) 3.92 0.21 0.20"]}, "initial-state_shifts_in_r²SCAN_of_the_cell's_89_O": {"mean_change_from_the_perfect_film_of_the_13_within_4_Å_eV": 0.26, "greatest_eV": {"here": 1.1, "at_the_same_sites_in_the_perfect_film": 0.8}, "number_over_+0.8_eV": {"here": 3, "at_the_same_sites_in_the_perfect_film": 0}}, "rough_addition_to_the_shifts_beside_the_defect_if_it_were_alone,_with_no_background_or_free_carriers,_as_a_point_charge_in_the_film's_calculated_static_permittivity_eV": 0.46, "mean_seconds_for_one_hole_on_16_vCPUs,_with_the_last_two_starting_from_r²SCAN's_orbitals": {"the start in PBEsol": 277, "r²SCAN": 376, "LAK": 416, "HSE06": 2406}, "run_times": ["r²SCAN ground state, with core levels and field gradients, in VASP, 2 runs (161 to 162 atoms): 636 to 811 s each on 16 vCPUs (AMD EPYC, Intel Xeon).", "single points with a core hole in r²SCAN, then LAK, then HSE06, in VASP, 2 runs (161 atoms): 3,245 to 3,708 s each on 16 vCPUs (AMD EPYC, Intel Xeon).", "LAK ground state, with core levels and field gradients, in VASP (161 atoms): 718 s on 16 vCPUs (AMD EPYC).", "HSE06 ground state, with core levels and field gradients, in VASP (161 atoms): 2,599 s on 16 vCPUs (Intel Xeon)."]}